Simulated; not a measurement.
{"formula": "Cu6ZrWS8", "space_group": "F-43m", "property": "orbital make-up of the electronic states", "method": {"name": "r²SCAN, with Löwdin's projections of the states", "program": "our DFT code", "known_error": "In our tests on 61 crystals, our DFT code and VASP agreed within 0.05 eV on a centre and 1 point on a share nine times in ten, but another choice of orbitals often changes a share by 10 to 60% of itself, and typically moves a centre by 0.1 eV, or by 0.3 for an early metal's d and 0.7 for a metal's p."}, "notes": ["Our DFT code projects the states on free atoms' orbitals, made orthogonal by Löwdin's method, and our own script averages over energy, so counts and shares are approximate.", "A shell's centre is the mean energy of the middle 80% of its filled states, over all its element's atoms, and its marks are the means around their 10% and 90% points. Its count includes its share of the bonds, so a formally empty shell has one too.", "The shares of the highest filled and the lowest empty state are means over any states that are degenerate with them. Those within 0.3 eV can differ, since a flatter band nearby can outweigh that state.", "The rest of the states lies in shells that aren't named, such as most elements' outer s, or in no orbital, as between the atoms. Most metals' empty p shells aren't projected on, so their neighbours' counts and shares take in part of that weight.", "These states are calculated without spin–orbit coupling, which would split W 5d.", "The remaining notes are on the crystal's structure and ground state.", "r²SCAN puts Cu's and Ag's filled d levels too high, so such a compound's gap is typically 0.6 to 1.1 eV too narrow, and can close."], "structure": {"cell": {"a": 10.996}, "sites": [["Cu", "24f", 0.2539, 0, 0], ["Zr", "4a", 0, 0, 0], ["W", "4b", 0.5, 0.5, 0.5], ["S", "16e", 0.1258, 0.1258, 0.1258], ["S", "16e", 0.6185, 0.6185, 0.6185]], "relaxed_in": "r²SCAN", "starting_structure": "a calculated one, made by putting other elements into a structure from the Materials Project or the Crystallography Open Database and relaxing it with the learned potential PET-OMat"}, "values": {"filled_shells": {"Cu 3d": {"electrons_per_atom": 9.7, "centre_eV": -2.13, "lower_mark_eV": -3.8, "upper_mark_eV": -0.9}, "Zr 4d": {"electrons_per_atom": 3.2, "centre_eV": null, "lower_mark_eV": null, "upper_mark_eV": -0.8}, "W 5d": {"electrons_per_atom": 4.9, "centre_eV": null, "lower_mark_eV": null, "upper_mark_eV": -1.5}, "S 3p": {"electrons_per_atom": 4.6, "centre_eV": -3.41, "lower_mark_eV": -5.7, "upper_mark_eV": -0.7}}, "shares_within_0.3_eV_of_the_valence_band_top_percent": {"S 3p": 50, "Cu 3d": 44, "Zr 4d": 2, "W 5d": 1, "the rest": 3}, "shares_within_0.3_eV_of_the_conduction_band_bottom_percent": {"W 5d": 44, "S 3p": 34, "Cu 3d": 15, "the rest": 7}, "shares_of_the_highest_filled_state_percent": {"S 3p": 57, "Cu 3d": 41, "the rest": 2}, "shares_of_the_lowest_empty_state_percent": {"W 5d": 45, "S 3p": 28, "Cu 3d": 16, "Zr 4d": 1, "the rest": 10}}, "ground_state": {"method": "r²SCAN", "program": "our DFT code", "energy_above_hull_meV_per_atom": 32, "magnetic_order": "none"}, "notes_on_the_results": {"notes": ["Part of Zr 4d lies far down, among the s bands, which pull its lower mark down to −9.2 eV, and can pull its centre too, which comes out at −2.98 eV, so neither is given as a value.", "Part of W 5d lies far down, among the s bands, which pull its lower mark down to −9.1 eV, and can pull its centre too, which comes out at −4.34 eV, so neither is given as a value.", "Energies are from the valence-band top, and states are counted down to −12 eV, or −17 for Zr 4d, W 5d and S 3p. A shell may have gaps between its marks, so its centre is a mean and needn't be a level. Weight in a distant band can pull a mark far out, and the centre too."]}, "run_times": {"this_property": ["Our DFT code, r²SCAN single point with density of states (16 atoms, 4×4×4 k-mesh, 9×9×9 k-mesh for the density of states): 25 s on 16 vCPUs (AMD EPYC)."]}}